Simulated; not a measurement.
{"formula": "YFe2", "space_group": "Fd-3m", "property": "the formation energy and the cohesive energy", "method": {"name": "the RPA on formation and cohesion, starting from the crystal as relaxed in r²SCAN", "program": "VASP 6.6.1", "as_run": ["VASP calculated the energy by the RPA, with exact exchange, on r²SCAN's orbitals, for the structure that r²SCAN relaxed, and moved no atom."], "by_quantity": ["formation energy, cohesive energy: RPA"], "in_general": "Exact exchange plus correlation in the random-phase approximation (RPA), on r²SCAN's orbitals, for the relaxed crystal, its elements and most free atoms, without vibrations. It takes metals and magnets. In our tests it missed 41 measured formation enthalpies by 0.05 eV per atom on average, and r²SCAN by 0.07. Twelve light insulators' cohesive energies were 0.1 to 0.4 eV per atom below the measurements in Goldzak et al. (2022). VASP gives the exchange and correlation energies. In a second check, our DFT code repeats them for the crystal and most elements, but no free atom. Our own scripts combine and extrapolate runs with several cutoffs, k-meshes, boxes and frozen cores.", "caveats": ["In our two tests on magnetic alloys the RPA was no surer than r²SCAN: both came within 0.02 eV per atom of CoPt's measured formation enthalpy, and bound FePt about 0.1 too strongly.", "The error is judged from the changes with the k-mesh and from tests against a second program. The cohesive energy's error also has an allowance for the free atoms, which is largest, and partly a guess, for an open d shell. Both errors leave out the RPA's own error.", "The RPA's orbitals, r²SCAN's and not PBEsol's, were chosen here partly because they matched measured energies and volumes slightly better, in tests that may have included this crystal."]}, "notes": ["VASP calculated the energy by the RPA, with exact exchange, on r²SCAN's orbitals, for the structure that r²SCAN relaxed, and moved no atom.", "In our two tests on magnetic alloys the RPA was no surer than r²SCAN: both came within 0.02 eV per atom of CoPt's measured formation enthalpy, and bound FePt about 0.1 too strongly.", "The energy of YFe₂ is raised by an estimated 0.02 eV per atom, in step with its pure elements' when their magnetism is taken from PBEsol's orbitals, which give truer moments.", "Each code has its own such shift, which cancels in a formation energy as far as the atoms keep their elements' moments.", "The error is judged from the changes with the k-mesh and from tests against a second program. The cohesive energy's error also has an allowance for the free atoms, which is largest, and partly a guess, for an open d shell. Both errors leave out the RPA's own error. The calculations went as far as 64 k-points for YFe₂, with reduced cutoffs on the finest mesh."], "values": {"formation_energy_by_the_RPA_in_eV_per_atom": -0.05, "cohesive_energy_by_the_RPA_in_eV_per_atom": 4.28}, "structure": {"origin_choice": 2, "cell": {"a": 7.36}, "sites": [["Y", "8a", 0.125, 0.125, 0.125], ["Fe", "16d", 0.5, 0.5, 0.5]], "relaxed_in": "r²SCAN", "starting_structure": "a calculated one from the Materials Project"}, "notes_on_the_results": {"notes": ["Formation energy by the RPA: −0.05 ± 0.06 eV per atom, from hcp Y (space group P6_3/mmc) and ferromagnetic bcc Fe (space group Im-3m), whose energies were found beforehand. r²SCAN makes the moments of metallic Fe too large, so the magnetic part of its energy is the RPA's on PBEsol's orbitals, which in VASP raises the metal's energy by 0.03 eV for each Fe atom. Solid Y and Fe are as r²SCAN+rVV10 relaxed them.", "r²SCAN itself gives a formation energy of 0.042 eV per atom.", "Cohesive energy by the RPA: 4.28 ± 0.42 eV per atom, from free atoms, without zero-point motion. For comparison, it gives 4.3 ± 0.3 for hcp Y and 4.2 ± 0.6 for ferromagnetic bcc Fe, in eV per atom.", "r²SCAN itself gives a cohesive energy of 4.44 eV per atom.", "YFe₂ was run with spin, in the magnetic order that it was relaxed in, and r²SCAN's orbitals give it up to 2.6 μB on an atom."], "on_the_method": {"uncertainty_of_the_calculation": {"formation energy": "0.06 eV per atom", "cohesive energy": "0.42 eV per atom"}}}, "run_times": {"this_calculation": ["Choice of k-meshes: 2 s on 4 vCPUs (AMD EPYC).", "VASP, r²SCAN ground state, 2 runs (6 atoms, spin-polarised): 39 s (3×3×3 k-mesh) and 11 min (12×12×12 k-mesh) on 16 vCPUs (AMD EPYC).", "VASP, RPA@r²SCAN total energy with its ground state (6 atoms, 3×3×3 k-mesh, 460 eV cutoff, all bands, 307 eV response cutoff, spin-polarised): 72 min on 32 vCPUs (AMD EPYC).", "VASP, RPA@r²SCAN total energy at reduced cutoffs with its ground state (6 atoms, 3×3×3 k-mesh, 380 eV cutoff, bands to 215 eV, 146 eV response cutoff, spin-polarised): 8.4 min on 16 vCPUs (Intel Xeon).", "VASP, RPA@r²SCAN total energy at reduced cutoffs with its ground state, 2 runs (6 atoms, 380 eV cutoff, bands to 215 eV, 146 eV response cutoff, spin-polarised): 12 min (32 k-points) and 25 min (4×4×4 k-mesh) on 32 vCPUs.", "Together these used 63 vCPU-hours."]}}